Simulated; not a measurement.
{"formula": "K3NaSi4", "space_group": "P2_1/c", "property": "orbital make-up of the electronic states", "method": {"name": "r²SCAN, with Löwdin's projections of the states", "program": "our DFT code", "known_error": "In our tests on 61 crystals, our DFT code and VASP agreed within 0.05 eV on a centre and 1 point on a share nine times in ten, but another choice of orbitals often changes a share by 10 to 60% of itself, and typically moves a centre by 0.1 eV, or by 0.3 for an early metal's d and 0.7 for a metal's p."}, "notes": ["Our DFT code projects the states on free atoms' orbitals, made orthogonal by Löwdin's method, and our own script averages over energy, so counts and shares are approximate.", "A shell's centre is the mean energy of the middle 80% of its filled states, over all its element's atoms, and its marks are the means around their 10% and 90% points. Its count includes its share of the bonds, so a formally empty shell has one too.", "Energies are from the valence-band top, and states are counted down to −17 eV. A shell may have gaps between its marks, so its centre is a mean and needn't be a level. Weight in a distant band can pull a mark far out, and the centre too.", "The shares of the highest filled and the lowest empty state are means over any states that are degenerate with them. Those within 0.3 eV can differ, since a flatter band nearby can outweigh that state.", "The remaining notes are on the crystal's structure and ground state.", "The gap in r²SCAN is typically 20 to 30% too narrow, by our tests."], "caution": "Some of these results are doubtful; see the notes after them.", "values": {"filled_shells": {"K 3p": {"electrons_per_atom": 6.0, "centre_eV": -14.63, "lower_mark_eV": -14.8, "upper_mark_eV": -14.4}, "Si 3p": {"electrons_per_atom": 3.1, "centre_eV": -1.69, "lower_mark_eV": -6.7, "upper_mark_eV": -0.3}}, "shares_within_0.3_eV_of_the_valence_band_top_percent": {"Si 3p": 94, "the rest": 6}, "shares_within_0.3_eV_of_the_conduction_band_bottom_percent": {"Si 3p": 23, "the rest": 77}, "shares_of_the_highest_filled_state_percent": {"Si 3p": 95, "the rest": 5}, "shares_of_the_lowest_empty_state_percent": {"Si 3p": 12, "the rest": 88}}, "structure": {"cell": {"a": 6.713, "b": 13.811, "c": 11.6, "beta": 114.02}, "sites": [["K", "4e", 0.1264, 0.1432, 0.0697], ["K", "4e", 0.2662, 0.5234, 0.2355], ["K", "4e", 0.2851, 0.1131, 0.4749], ["Na", "4e", 0.4327, 0.7162, 0.6284], ["Si", "4e", 0.0756, 0.1929, 0.7681], ["Si", "4e", 0.1529, 0.6289, 0.9366], ["Si", "4e", 0.2199, 0.5847, 0.7549], ["Si", "4e", 0.2895, 0.7499, 0.8384]], "relaxed_in": "r²SCAN", "starting_structure": "a calculated one from the Materials Cloud three-dimensional crystals database, as copied in the data set Massive Atomic Diversity"}, "ground_state": {"method": "r²SCAN", "program": "our DFT code", "energy_above_hull_meV_per_atom": 0, "magnetic_order": "none"}, "notes_on_the_results": {"notes": ["The highest energy at which K 3p holds most of the states is −14.32 eV, and the next band begins 3.40 eV above that.", "The rest of the states lies in shells that aren't named, such as most elements' outer s, or in no orbital, as between the atoms. At the conduction-band bottom it is so large that the named shells are a poor description. Most metals' empty p shells aren't projected on, so their neighbours' counts and shares take in part of that weight."]}, "run_times": {"this_property": ["Our DFT code, r²SCAN single point with density of states (32 atoms, 36 k-points, 216-point k-mesh for the density of states): 2.4 min on 16 vCPUs (AMD EPYC)."]}}